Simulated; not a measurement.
{"formula": "Tl2BaIrO6", "space_group": "Pmn2_1", "property": "electric field gradients and quadrupole couplings", "method": {"name": "r²SCAN", "program": "dft", "known_error": "These runs use the DFT code's usual PAW data, as the ground state did."}, "notes": ["The gradients are for atoms at rest. Vzz is the tensor's principal value of largest size. A coupling is the size of eQVzz/h, for the isotope's tabulated quadrupole moment Q (Stone, IAEA, INDC(NDS)-0833, 2021). A site's number counts its element's sites in the structure's order.", "Spin–orbit coupling is left out, which can move the gradients at and beside Tl and Ir. In our tests it moved some heavy elements' by next to nothing, and Bi's in Bi₂Se₃ by over half.", "We haven't compared a gradient at Tl with measurement, so the known error doesn't cover it.", "The gradients are those of the magnetic state, whose order, uneven filling of the orbitals or slight distortion can give a site a gradient or an asymmetry that the structure's symmetry forbids. Where it makes a site's atoms differ, the largest is given. An NQR line leaves out the hyperfine field of that order, which would split it.", "The gradient at Ir depends on how its open d shell is filled, which spin–orbit coupling, left out here, can change. In our tests on four salts of Fe with nearly degenerate d orbitals, the splittings were mostly 1.6 to 3 times too large.", "The remaining notes are on the crystal's structure and ground state.", "Without a U, r²SCAN can turn an insulating oxide or halide with moments into a metal.", "The magnetic orders were compared without spin–orbit coupling, which is strong on Ir, and can change which is lowest.", "r²SCAN can give a metal moments that are too large, or that the real one lacks, and can choose the wrong order."], "caution": "Some of these results are doubtful; see the notes after them.", "values": {"sites": {"Tl": {"Vzz_1e21_V_per_m2": -14.7, "asymmetry": 0.17}, "Ba": {"Vzz_1e21_V_per_m2": -17.6, "asymmetry": 0.56, "isotope": "137Ba", "quadrupole_coupling_size_MHz": 101, "highest_NQR_line_MHz": 52.8}, "Ir": {"Vzz_1e21_V_per_m2": -19.6, "asymmetry": 0.18, "Vzz_axis": "towards a neighbouring O", "isotope": "191Ir", "quadrupole_coupling_size_MHz": 387, "highest_NQR_line_MHz": 195}, "O1": {"Vzz_1e21_V_per_m2": 4.89, "asymmetry": 0.44, "isotope": "17O", "quadrupole_coupling_size_MHz": 3.03, "highest_NQR_line_MHz": 0.877}, "O2": {"Vzz_1e21_V_per_m2": -6.15, "asymmetry": 0.97, "isotope": "17O", "quadrupole_coupling_size_MHz": 3.81, "highest_NQR_line_MHz": 1.01}, "O3": {"Vzz_1e21_V_per_m2": -7.7, "asymmetry": 0.62, "isotope": "17O", "quadrupole_coupling_size_MHz": 4.77, "highest_NQR_line_MHz": 1.34}, "O4": {"Vzz_1e21_V_per_m2": -8.8, "asymmetry": 0.22, "isotope": "17O", "quadrupole_coupling_size_MHz": 5.45, "highest_NQR_line_MHz": 1.62}}}, "structure": {"cell": {"a": 8.209, "b": 5.904, "c": 6.138}, "sites": [["Tl", "4b", 0.2179, 0.2146, 0], ["Ba", "2a", 0, 0.3092, 0.4819], ["Ir", "2a", 0, 0.7266, 0.024], ["O", "2a", 0, 0.011, 0.182], ["O", "2a", 0, 0.4263, 0.8757], ["O", "4b", 0.1674, 0.5929, 0.208], ["O", "4b", 0.1711, 0.8623, 0.8411]], "relaxed_in": "r²SCAN", "starting_structure": "a calculated one from the Alexandria database"}, "ground_state": {"method": "r²SCAN", "program": "dft", "energy_above_hull_meV_per_atom": 60, "magnetic_order": "ferromagnetic", "kind_of_order_is_decided_in_this_method": false}, "notes_on_the_results": {"notes": ["By Löwdin's projections in the DFT code, Ir's d orbitals hold 6.78 electrons, and dxy + dx²−y² − (dxz + dyz)/2 − dz² is −0.32, with z along the axis of Vzz. These counts move charge from anions to cations, so they compare only between sites with like neighbours, and to about 0.03 electron. A positive imbalance makes Vzz more positive, but uneven p orbitals, which aren't counted, often outweigh it.", "The gradient at Ir is less sure than the known error says.", "At Tl, Ba, O1, O2, O3 and O4, a coarser mesh of k-points may change the gradient by up to a quarter, or by 0.04 × 10²¹ V/m² where it is small.", "Where the asymmetry is near 1, Vzz's sign and axis say little.", "The remaining notes are on the crystal's structure and ground state.", "The crystal's relaxation began in space group P2_1/c with 20 atoms in the primitive cell, and didn't keep that symmetry.", "The magnetic order is undecided, since the lowest states are too close to rank with confidence."]}, "run_times": {"this_property": ["r²SCAN single point with electric field gradients (40 atoms, 168 k-points, spin-polarised): 3.7 min on 16 vCPUs (Intel Xeon).", "r²SCAN single point with electric field gradients on a coarser k-mesh as a check (40 atoms, 100 k-points, spin-polarised): 97 s on 16 vCPUs (Intel Xeon).", "r²SCAN single point (40 atoms, 192 k-points, spin-polarised): 17 min on 16 vCPUs (Intel Xeon).", "Together these used 5.8 vCPU-hours."]}}